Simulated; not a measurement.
{"formula": "BaSi7N10", "space_group": "Pc", "property": "core-level shift in X-ray photoemission", "of": {"line": "N 1s", "reference": "TiN, in space group 225"}, "method": {"name": "r²SCAN without spin–orbit coupling, with a core electron taken out of one atom in a supercell of 72 atoms, and the valence electrons relaxed (ΔSCF). Our own script subtracts the reference crystal's result", "program": "VASP 6.6.1, with our DFT code and pydefect 0.10.1 for a charged supercell's images", "known_error": "In our tests on 31 lines of mostly covalent crystals with a gap and no oxygen or halogen, it missed the measured shifts by 0.3 eV on average, usually too high, and by about 0.9 in diamond, AlN and ZnS, while in ionic oxides most shifts were about 1 eV too high."}, "notes": ["The hole leaves the supercell charged. The screening part includes a correction of +0.53 eV for its periodic images, with the electrons' permittivity of 4.0 to 4.1 that our DFT code gives in r²SCAN.", "Counted from the valence band's top, as the known error's measurements of such crystals are too, a shift tells as much of that top as of the atom's charge. Counted from the Fermi level, as most spectra are, the line would lie higher by up to that top's real distance from the conduction band. The top is r²SCAN's, whose error differs between kinds of state, so a small shift between two crystals with unlike tops may be the functional's.", "The sites of N are numbered as the structure lists them, and a value without a site is the mean over its atoms.", "A positive shift is a higher binding energy than the reference's. The initial-state part is from the level's depth in the ground state, and the screening part is positive where the hole is screened less well than in the reference. Satellites, vibrations and surfaces are left out.", "The level's depth is from the crystal's own cell, and the screening part from two runs of the supercell with the same settings, with the hole and without. There the hole's atom is a species of its own, and the others may have softer PAW files.", "The reference was calculated at its measured structure.", "The remaining notes are on the crystal's structure and ground state.", "The gap in r²SCAN is typically 20 to 30% too narrow, by our tests."], "structure": {"cell": {"a": 6.873, "b": 6.718, "c": 9.626, "beta": 106.22}, "sites": [["Ba", "2a", 0.0003, 0.0947, 0.0009], ["Si", "2a", 0.1103, 0.3759, 0.3648], ["Si", "2a", 0.2932, 0.3655, 0.6798], ["Si", "2a", 0.4202, 0.0269, 0.3442], ["Si", "2a", 0.476, 0.3713, 0.9851], ["Si", "2a", 0.603, 0.0276, 0.6563], ["Si", "2a", 0.6635, 0.3814, 0.2888], ["Si", "2a", 0.8508, 0.3939, 0.5996], ["N", "2a", 0.0718, 0.3885, 0.5407], ["N", "2a", 0.2154, 0.159, 0.3417], ["N", "2a", 0.2559, 0.4156, 0.8487], ["N", "2a", 0.3913, 0.1324, 0.6963], ["N", "2a", 0.4616, 0.4629, 0.1487], ["N", "2a", 0.5137, 0.1171, 0.0003], ["N", "2a", 0.6379, 0.1307, 0.307], ["N", "2a", 0.6744, 0.4996, 0.9486], ["N", "2a", 0.8009, 0.1678, 0.6546], ["N", "2a", 0.881, 0.4223, 0.2352]], "relaxed_in": "r²SCAN", "starting_structure": "a calculated one from the Materials Project"}, "values": {"binding_energy_from_the_valence_band_top_eV": 395.96, "binding_energy_shift_eV": -1.21, "initial_state_part_eV": -2.98, "screening_part_eV": 1.77, "binding_energy_from_the_valence_band_top_by_site_eV": {"N1": 396.42, "N2": 395.02, "N3": 396.4, "N4": 395.93, "N5": 396.32, "N6": 396.19, "N7": 395.95, "N8": 396.24, "N9": 394.94, "N10": 396.22}, "binding_energy_shift_by_site_eV": {"N1": -0.75, "N2": -2.15, "N3": -0.77, "N4": -1.25, "N5": -0.85, "N6": -0.99, "N7": -1.22, "N8": -0.94, "N9": -2.23, "N10": -0.95}, "initial_state_part_by_site_eV": {"N1": -2.52, "N2": -3.68, "N3": -2.61, "N4": -3.09, "N5": -2.75, "N6": -2.78, "N7": -3.03, "N8": -2.79, "N9": -3.79, "N10": -2.78}, "screening_part_by_site_eV": {"N1": 1.77, "N2": 1.53, "N3": 1.84, "N4": 1.84, "N5": 1.9, "N6": 1.79, "N7": 1.81, "N8": 1.85, "N9": 1.56, "N10": 1.83}, "counted_from": "the valence band's top", "reference_counted_from": "the Fermi level"}, "ground_state": {"method": "r²SCAN", "program": "our DFT code", "energy_above_hull_meV_per_atom": 0, "magnetic_order": "none"}, "run_times": {"this_property": ["Our DFT code, r²SCAN DFPT permittivity and Born charges with their ground state (36 atoms, 24 k-points, further k-points of its own for the field's response): 26 s on 16 vCPUs (AMD EPYC).", "pydefect, image-charge correction: 2 s on 4 vCPUs (Intel Xeon).", "Its runs, timed or not, include those on its reference."]}}